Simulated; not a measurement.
{"formula": "CuTa2F12", "space_group": "P-1", "property": "one free layer's structure and bands, and the energy to peel it off the crystal", "method": {"name": "r²SCAN+rVV10, with HSE06 for the gap that is marked so", "program": "dft", "known_error": "Layers with moments or a Hubbard U are all but untested against measurement, and in our tests of r²SCAN+rVV10 on others its exfoliation energies lay within the wide scatter of measurements for three crystals and 35% under the one measurement for a fourth, the gaps of 11 monolayers were on average a fifth narrower than tunnelling spectra give on a substrate (which itself narrows them), and the ionisation energies of three dichalcogenides were within 0.15 eV of the usual values on a substrate, so that with the narrow gaps their affinities came out 0.4 to 0.6 eV too large, while wide-gap BN's ionisation energy was 1.5 eV too small. Those tests were all without HSE06."}, "notes": ["Here k is in the reciprocal vectors of the layer's cell.", "The layer's other figures leave out spin–orbit coupling.", "The free layer keeps the order of spins that it has within the crystal, and no other was tried.", "The shortest contact between the crystal's layers is F–F.", "The layer was relaxed with about 14 Å of vacuum between its images, keeping its symmetry, and wasn't tested for distortions or unstable vibrations. Its cell is converged to about 0.3% by its stress, with any steps made between relaxations in fixed cells.", "The space group and the ground state are the bulk crystal's, as are the sizes of the errors in the later notes, though their warnings about the method hold for the layer too.", "The remaining notes are on the crystal's structure and ground state.", "Without a U, the gap in r²SCAN+rVV10 of a compound with moments on an open d shell can be several times too narrow.", "r²SCAN+rVV10 can choose the wrong magnetic order, or give one to a crystal that really has none."], "caution": "Some of these results are doubtful; see the notes after them.", "structure": {"free_layer": {"layer_group_in_its_standard_setting": "p-1", "cell": {"a": 4.931, "b": 5.307, "gamma": 116.68}, "columns": ["element", "x", "y", "height_Å", "moment_within_its_sphere_μB"], "atoms": [["Cu", 0.0, 0.0, 0.0, 0.8], ["Ta", 0.728, 0.3847, -2.282, 0.0], ["Ta", 0.272, 0.6153, 2.282, 0.0], ["F", 0.6277, 0.5254, -3.778, 0.0], ["F", 0.7437, 0.0856, -3.156, 0.0], ["F", 0.1448, 0.6149, -2.362, 0.0], ["F", 0.3125, 0.1806, -1.725, 0.0], ["F", 0.7267, 0.6837, -1.064, 0.04], ["F", 0.8034, 0.2185, -0.582, 0.04], ["F", 0.1966, 0.7815, 0.582, 0.04], ["F", 0.2733, 0.3163, 1.064, 0.04], ["F", 0.6875, 0.8194, 1.725, 0.0], ["F", 0.8552, 0.3851, 2.362, 0.0], ["F", 0.2563, 0.9144, 3.156, 0.0], ["F", 0.3723, 0.4746, 3.778, 0.0]], "relaxed_in": "r²SCAN+rVV10"}, "bulk_crystal": {"cell": {"a": 4.951, "b": 5.317, "c": 8.668, "alpha": 75.48, "beta": 87.96, "gamma": 62.98}, "sites": [["Cu", "1a", 0, 0, 0], ["Ta", "2i", 0.2236, 0.5142, 0.728], ["F", "2i", 0.1943, 0.2554, 0.2778], ["F", "2i", 0.1874, 0.2486, 0.9313], ["F", "2i", 0.1938, 0.2623, 0.6244], ["F", "2i", 0.2497, 0.7437, 0.8729], ["F", "2i", 0.29, 0.7452, 0.5494], ["F", "2i", 0.3496, 0.7205, 0.2055]], "relaxed_in": "r²SCAN+rVV10", "starting_structure": "a guess, made by putting other elements into another crystal's structure, and relaxing or resizing it with learned potentials"}}, "values": {"exfoliation_energy_meV_per_Å2": 17.7, "exfoliation_energy_meV_per_atom": 28, "layer_band_gap_eV": 1.44, "layer_gap_is_direct": null, "layer_least_direct_gap_within_one_spin_eV": 1.44, "layer_least_direct_gap_at": "a point near k = (0.56, −0.28)", "layer_band_gap_hse06_eV": 4.99, "layer_band_gap_with_spin_orbit_eV": 1.43, "layer_ionisation_energy_eV": 8.37, "layer_electron_affinity_eV": 6.94, "layer_magnetic_order": "ferromagnetic", "layer_net_moment_μB_per_formula_unit": 1.0, "layer_thickness_between_outermost_nuclei_Å": 7.56, "layer_strain_when_freed_percent": {"least": -0.5, "greatest": 0.2}, "layer_spacing_in_the_crystal_Å": 8.36, "shortest_contact_between_layers_Å": 2.81}, "ground_state": {"method": "r²SCAN+rVV10", "program": "dft", "energy_above_hull_meV_per_atom": 0, "magnetic_order": "ferromagnetic", "kind_of_order_is_decided_in_this_method": false}, "notes_on_the_results": {"notes": ["The layer's gap comes out indirect, with its valence top at k = (0.5, 0) and its conduction bottom at a point near k = (0.57, −0.33), but by under 0.1 eV, too little for the method to settle.", "In HSE06, by the DFT code, at the same positions and without spin–orbit coupling, the layer's gap is 4.99 eV. The crystal's gap in HSE06 is 4.98 eV.", "In the DFT code's r²SCAN+rVV10, the layer's gap is 1.43 eV with spin–orbit coupling and 1.44 eV without. The run with the coupling was started with the spins along the layer's normal.", "The remaining notes are on the crystal's structure and ground state.", "The magnetic order is undecided, since the lowest states are too close to rank with confidence."]}, "run_times": {"this_property": ["r²SCAN+rVV10 single point, 9 runs (15 atoms, spin-polarised): from 9 s to 14 s (both of those: 100 k-points) on 16 vCPUs (AMD EPYC), summing to 1.8 min.", "r²SCAN+rVV10 relaxation in a fixed cell, 5 runs (15 atoms, 25 k-points, spin-polarised, cell with vacuum): from 15 s to 19 s (both of those: 6 steps) on 16 vCPUs (AMD EPYC), summing to 82 s.", "r²SCAN+rVV10 single point with band energies, 5 runs (15 atoms, spin-polarised, cell with vacuum): from 14 s (16 k-points, bands at 18 k-points) to 29 s (25 k-points, bands at 85 k-points) on 16 vCPUs (AMD EPYC), summing to 1.8 min.", "HSE06 single point with band energies (15 atoms, 20 k-points, bands at 5 k-points, spin-polarised, cell with vacuum): 41 s on 32 vCPUs (AMD EPYC).", "HSE06 single point with band energies (15 atoms, 40 k-points, bands at 5 k-points, spin-polarised): 56 s on 16 vCPUs (AMD EPYC).", "r²SCAN+rVV10+SOC single point with band energies (15 atoms, 16 k-points, bands at 18 k-points, cell with vacuum): 1.7 min on 16 vCPUs (AMD EPYC).", "Together these used 2.4 vCPU-hours."]}}